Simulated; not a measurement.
{"formula": "MgNb2Pd9", "space_group": "P4/mmm", "property": "optical response and colour of a metal", "method": {"name": "r²SCAN", "program": "dft", "known_error": "In our tests on 21 metals, its reflectance near 633 nm missed the measured one by 4 percentage points in the median, but by 19 to 28 in copper, TiN and AuAl₂, and in an earlier test by 38 in VN."}, "notes": ["The spectrum is that of independent particles, without local fields or spin–orbit coupling. The free electrons' damping isn't calculated, but taken as 0.1 eV. The transitions between bands are smeared by 0.1 eV, and their lifetimes, which would smooth peaks and dips, are left out.", "A reflectance is a flat surface's at normal incidence, and the colour is that of its mirror reflection in daylight. They and ε are means over polarisations. The film is free-standing and has that mean ε, and the sunlight is AM1.5G. The sphere is far smaller than the wavelength, and a value for a range is a mean over photon energy. The dip is the lowest clear local minimum from 390 to 750 nm, and its place is only rough.", "The lowest plasmon is taken as the first energy at which ε₁ rises through zero with an ε₂ under 2, or under 5 if that zero is sharp. The strongest peak of energy loss can lie far higher. Over 8 eV ε₁ often grazes zero, so the plasmon can be many eV wide, and another zero could have counted. Its energy hasn't been tested against measurement."], "values": {"unscreened_plasma_energy_of_free_electrons_eV": 2.15, "least_unscreened_plasma_energy_over_polarisations_eV": 1.6, "polarisation_of_plasmon_and_onset": "across c", "lowest_plasmon_eV": 8.86, "interband_onset_eV": null, "reflectance_percent": {"450 nm": 60, "550 nm": 65, "633 nm": 64, "650 nm": 64}, "permittivity_at_633_nm": {"ε1": 5.7, "ε2": 42}, "dip_in_reflectance": {"wavelength_nm": 460, "reflectance_percent": 59}, "interband_ε2": {"0.5 eV": 31, "0.75 eV": 29, "1 eV": 33, "1.25 eV": 46, "1.5 eV": 43, "2 eV": 42, "3 eV": 25, "5 eV": 6.6}, "colour_CIELAB": {"L*": 84, "a*": -1, "b*": 4, "C*": 4}, "sunlight_absorbed_by_an_opaque_piece_percent": 38, "daylight_through_a_10_nm_film_percent": 11, "width_of_hyperbolic_range_eV": 0.0, "absorption_of_a_small_sphere_in_water_um2_per_um3": {"400 to 700 nm": 8.7, "700 to 1350 nm": 2.2}, "mean_interband_ε2_from_800_to_2500_nm": 37}, "structure": {"cell": {"a": 3.932, "c": 11.834}, "sites": [["Mg", "1a", 0, 0, 0], ["Nb", "2g", 0, 0, 0.3261], ["Pd", "1c", 0.5, 0.5, 0], ["Pd", "2e", 0, 0.5, 0.5], ["Pd", "2h", 0.5, 0.5, 0.3374], ["Pd", "4i", 0, 0.5, 0.172]], "relaxed_in": "r²SCAN", "starting_structure": "a calculated one from the Alexandria database"}, "ground_state": {"method": "r²SCAN", "program": "dft", "energy_above_hull_meV_per_atom": 18, "magnetic_order": "none"}, "notes_on_the_results": {"notes": ["The free electrons' plasma energy is 2.15 eV (2.4 across c and 1.6 along c). The plasmon is given for light polarised across c, where the crystal conducts best. That polarisation's ε₁ first rises through zero at 0.29 eV, but with an ε₂ of 44 that is too damped to count as a plasmon. The lowest zero that is sharp, or has little loss, is the plasmon at 8.86 eV.", "Up to 8 eV, the mean ε₂ of the transitions between bands has a local peak of 46 at 1.4 eV. For light polarised across c, the ε₂ of the transitions between bands is already over 1 at 0.3 eV, the lowest energy that is looked at, so no onset is given. A clear window, in which it stays under 1 just above the plasmon, is looked for only where the plasmon lies under 5 eV.", "At 633 nm, by axis, ε is −0.79 + 42i across c and 19 + 41i along c. Depending on the polarisation, it reflects 65% across c and 61% along c, a contrast of 4 points.", "The absorption of a small sphere of it in water has no strong, clear peak between 0.5 and 5 eV, but rises to 78 μm² per μm³ by 5 eV. The sphere's plasmon needs ε₁ near −3.5 and a small ε₂.", "From 1.92 eV to 2.20 eV, ε₁ is negative for one polarisation and positive for another, and that is the widest of several such stretches. But to count as hyperbolic it has to be larger in size than ε₂ in both, and no such range is 0.05 eV wide. Within that stretch it comes nearest at 2.13 eV, where ε is −4.3 + 38i across c and 5.7 + 46i along c."]}, "run_times": {"this_property": ["r²SCAN single point with independent-particle optics (12 atoms, 324 k-points, 162-point k-mesh for the optics, 211 bands, k·p interpolation between the k-points): 2.8 min on 4 vCPUs (Intel Xeon)."]}}